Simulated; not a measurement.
{"formula": "La2H2TeSe", "space_group": "P-3m1", "property": "refractive index and optical absorption", "method": {"name": "r²SCAN by independent particles, moved to HSE06's gap, without excitons, local fields, phonons or spin–orbit coupling", "program": "dft", "known_error": "In our tests on 54 crystals with direct gaps over 1.2 eV, it missed the refractive index measured below the gap by 3% on average, while Abbe numbers were about a quarter too high, and absorption near the edge was often only half the measured."}, "notes": ["If p, d or f levels of Te form a band edge, spin–orbit coupling mixes them, which can shrink the spread between polarisations. r²SCAN misplaces the f levels of La, so the transitions from or to them are unreliable.", "The onsets share the error of HSE06's gap. In our tests on 150 semiconductors to which it gave 1 to 4 eV, HSE06 missed the measured gap by 0.3 eV on average, and was up to about 1 eV too narrow in ionic ones.", "The remaining notes are on the crystal's structure and ground state.", "The gap in r²SCAN is typically 20 to 30% too narrow, by our tests.", "With spin–orbit coupling a gap in r²SCAN is usually too narrow, so it needn't be nearer the real one than the gap without."], "caution": "Some of these results are doubtful; see the notes after them.", "values": {"refractive_index_at_long_wavelengths": 2.73, "electronic_permittivity": 7.47, "refractive_index_at_589_nm": 2.97, "refractive_index_at_589_nm_by_polarisation": {"across c": 2.95, "along c": 3.0}, "birefringence_at_long_wavelengths": 0.039, "birefringence_at_589_nm": 0.046, "abbe_number": null, "onset_of_direct_absorption_at_1_per_μm_eV": 2.7, "onset_above_band_gap_eV": 0.06, "onset_of_direct_absorption_at_10_per_μm_eV": 3.29, "direct_absorption_at_589_nm_per_μm": 0, "efficiency_of_an_ideal_solar_cell_0.5_μm_thick_by_direct_absorption_percent": 8.3}, "structure": {"cell": {"a": 4.187, "c": 8.454}, "sites": [["La", "2d", "1/3", "2/3", 0.2646], ["H", "2d", "1/3", "2/3", 0.739], ["Te", "1a", 0, 0, 0], ["Se", "1b", 0, 0, 0.5]], "relaxed_in": "r²SCAN", "starting_structure": "a calculated one from the Alexandria database"}, "ground_state": {"method": "r²SCAN", "program": "dft", "energy_above_hull_meV_per_atom": 10, "magnetic_order": "none"}, "notes_on_the_results": {"notes": ["Every transition is moved up by 0.42 eV, which makes the least direct gap 2.64 eV, as in HSE06. That is also its band gap.", "The transition across r²SCAN's least direct gap, at Γ, is allowed: its Kane energy 2|p|²/m is 2.19 eV, as a mean over polarisations (3.3 across c and 0.00 along c). That is summed over the 2 transitions within about 0.03 eV of the lowest.", "Some polarisation reaches 1 per μm at 2.67 eV, and at 3.05 eV all of them do, a spread of 0.38 eV. By axis, it is first reached at 2.67 eV across c and 3.05 eV along c.", "Up to 10 eV, the mean ε₂, smoothed by 0.1 eV, has peaks of 12 at 4.4 eV and 13 at 5.5 eV.", "The mean index rises by 0.2286 from 656 to 486 nm, for an Abbe number of 8.6, which doesn't count, since the crystal absorbs at or near those wavelengths.", "Sunlight (AM1.5G) offers 4.6 mA/cm² above the band gap of 2.64 eV, of which a film 500 nm thick on a mirror, with no reflection at its front, absorbs 3.8. With only the radiative loss of a perfect absorber with that gap, a film's efficiency would be 8.3%.", "Spin–orbit coupling, which is left out, narrows the least direct gap by 0.24 eV, and may move the onsets by as much."]}, "run_times": {"this_property": ["HSE06 single point with band energies (6 atoms, 72 k-points, bands at 2 k-points): 19 s on 16 vCPUs (Intel Xeon).", "r²SCAN single point with independent-particle optics (6 atoms, 196 k-points, 77 bands, k·p interpolation between the k-points): 51 s on 4 vCPUs (Intel Xeon).", "r²SCAN single point with independent-particle optics (6 atoms, 196 k-points, 1 k-point for the optics, 35 empty bands): 12 s on 4 vCPUs (Intel Xeon).", "Together these used 9.3 vCPU-minutes."]}}